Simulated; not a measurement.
{"formula": "MnSn2", "space_group": "Fddd", "property": "magnetocrystalline anisotropy and orbital moments", "method": {"name": "r²SCAN with spin–orbit coupling, in the projected form, by second variation, summed by tetrahedra, without the spins' canting", "program": "dft", "known_error": "On 20 ferromagnetic metals in our tests, given their measured structures and orders, it had the measured easy direction for 16 and the anisotropy constant within a factor of two for 10, but another order can reverse its sign. r²SCAN has no unique form for spins that can tilt. On 60 random magnets with small cells, in the DFT code but with smearing, older PAW data and coarser k-meshes, the spin–orbit part in its multicollinear form, which we trust less, differed from the projected form's by a median of 21%, and had the other sign for 6."}, "notes": ["The anisotropy is for 0 K, and includes the dipolar energy. We haven't tested the orbital moments against measurements.", "An element's sites are numbered as they come in the structure.", "The remaining notes are on the crystal's structure and ground state.", "r²SCAN puts grey tin, the reference for Sn, about 0.1 eV per atom too far below white tin, the metal (against the real difference in Mehl et al., arXiv:2010.07168). So a metal's formation energy can be about 0.1 eV too high for each Sn atom, as our fit to measured intermetallics also finds, with a wide scatter. That changes its energy above the hull only where elemental Sn is a competing phase.", "r²SCAN can give a metal moments that are too large, or that the real one lacks, and can choose the wrong order.", "r²SCAN's large moments on Mn made several metals' volumes over 5% too large in our tests."], "caution": "The crystal's structure or ground state is in some doubt; see the notes after the results.", "structure": {"origin_choice": 2, "cell": {"a": 5.565, "b": 9.705, "c": 18.567}, "sites": [["Mn", "16g", 0.125, 0.125, 0.2524], ["Sn", "16f", 0.125, 0.2903, 0.125], ["Sn", "16g", 0.125, 0.125, 0.5419]], "relaxed_in": "r²SCAN", "starting_structure": "a calculated one from the Alexandria database"}, "values": {"anisotropy_constant_MJ_per_m3": 0.5, "anisotropy_energy_meV_per_magnetic_atom": 0.2, "easy_axis": "a", "hard_axis": "b", "direction_is_clear_of_the_k_point_error": true, "orbital_moments_μB": {"spins along a": {"Mn": 0.023, "Sn2": 0.0}, "spins along c": {"Mn": 0.03, "Sn2": -0.002}}}, "ground_state": {"method": "r²SCAN", "program": "dft", "energy_above_hull_meV_per_atom": 56, "magnetic_order": "antiferromagnetic"}, "notes_on_the_results": {"notes": ["In the calculated order, spins are parallel out to 2.80 Å, and opposed in all of the Mn–Mn pairs at 4.73 Å and in none at 4.83 Å. The real crystal's pattern can be another.", "Spin–orbit coupling is added to the collinear state by second variation. In r²SCAN the spin moments within atomic spheres are Mn ±3.49, Sn2 ±0.08 μB.", "The easiest direction is a. Spins along c cost 0.197 meV per magnetic atom more, and along b, the hardest, 0.335. The barrier between the first two is K = 0.50 MJ/m³, to within about 0.02 from the k-points and how they are summed.", "In meV per magnetic atom, the energy along c less that along a is made of +0.121 from spin–orbit coupling in second variation with smearing, +0.003 from removing the smearing and +0.072 from the dipolar fields between the atoms (without a sample's shape). Half the change in each element's spin–orbit energy is Mn −0.168, Sn +0.307. That splits what two elements cause together equally between them, and would add up to the first part if second order were exact.", "Orbital moments are means over a site's atoms, projected on orthogonalised (Löwdin) atomic orbitals, in second variation, and positive where parallel to the atom's spin.", "The dipolar part is summed over the spin density of the run without spin–orbit coupling. It leaves out each atom's field on itself, taking an atom to be all the points that lie nearest to it. With touching spheres as the atoms, it would be +0.071 meV per magnetic atom, in place of +0.072.", "In its projected form, r²SCAN sees the spin density only along the direction that is being tested, so a tilt of the spins away from that direction has no exchange field. Symmetry lets the spins cant when they lie along some of these directions. The projected form leaves out the energy of that canting, which can exceed the whole anisotropy, and reverse its sign.", "The finest k-mesh has 5,184 points. The directions' energies are summed on it by tetrahedra, which have no smearing but converge more slowly with the k-mesh. The density, the spin and orbital moments and the elements' shares have a Gaussian smearing of 0.1 eV. The PAW data and the cutoff, of 528 eV, are the defaults of the DFT code.", "The remaining notes are on the crystal's structure and ground state.", "Another structure of this formula, a measured one (COD 2207460) in space group I4/mcm, lies 6 meV per atom below the crystal."]}, "run_times": {"this_property": ["r²SCAN single point (12 atoms, 192 k-points, spin-polarised): 2.1 min on 8 vCPUs (Intel Xeon).", "NumPy and SciPy, dipolar sum over the spin density: 17 s on 8 vCPUs (Intel Xeon).", "r²SCAN single point with force-theorem magnetic anisotropy, continued from the converged state, 2 runs (12 atoms, 192 k-points, spin-polarised): 12 min (1,536-point k-mesh for the non-self-consistent bands) and 32 min (5,184-point k-mesh for the non-self-consistent bands) on 8 vCPUs (Intel Xeon).", "Together these used 6.1 vCPU-hours."]}}